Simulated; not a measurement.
{"formula": "InSiTe3", "space_group": "C2/m", "property": "infrared spectrum", "method": {"name": "r²SCAN+rVV10, from the harmonic vibrations at Γ and the Born charges, with the response to a field in r²SCAN", "program": "dft", "known_error": "In our tests of r²SCAN on 200 measured infrared and Raman lines of 41 crystals, half of the frequencies were within 1.6% and nine in ten within 7%, soft ones worst, but no intensity was compared with a measurement."}, "notes": ["By symmetry, the optical modes are 8Ag + 7Bg, seen in Raman spectra alone; and 5Au + 7Bu, seen in infrared spectra alone.", "Only a few kinds of bond are examined in naming a mode's motion, so it may also stretch others.", "The lines are at their harmonic, transverse frequencies. Stability away from Γ wasn't calculated. Intensities are areas, averaged over directions and for a mole of the formula as it's written. A relative one has the largest as 100, and is null where symmetry forbids the line. Brackets give the direction of the field that is absorbed. Only the main shares of the kinetic energy are given.", "The values leave out spin–orbit coupling.", "The remaining notes are on the crystal's structure and ground state.", "Without spin–orbit coupling, a narrow gap in r²SCAN+rVV10 of a compound of Sb, Te, Hg or Tl can be too wide as well as too narrow.", "With spin–orbit coupling a gap in r²SCAN+rVV10 is usually too narrow, so it needn't be nearer the real one than the gap without."], "caution": "Some of these results are doubtful; see the notes after them.", "structure": {"cell": {"a": 7.067, "b": 12.245, "c": 7.675, "beta": 107.58}, "sites": [["In", "4g", 0, 0.1669, 0], ["Si", "4i", 0.4477, 0, 0.8418], ["Te", "4i", 0.2461, 0, 0.2591], ["Te", "8j", 0.2449, 0.1696, 0.7413]], "relaxed_in": "r²SCAN+rVV10", "starting_structure": "a calculated one from the Alexandria database"}, "values": {"infrared_active_lines": 12, "strongest_line_cm-1": 355, "its_intensity_km_per_mol": 220, "total_intensity_km_per_mol": 952, "highest_polar_longitudinal_frequency_cm-1": 364, "lines": [{"frequency_cm-1": 40, "symmetry": "Bg", "relative_intensity": null, "raman_active": true, "kinetic_energy": "Te 55%, In 45%", "motion": "turns Si₂Te₆ groups"}, {"frequency_cm-1": 54, "symmetry": "Ag", "relative_intensity": null, "raman_active": true, "kinetic_energy": "Te 80%, In 17%", "motion": "turns Si₂Te₆ groups"}, {"frequency_cm-1": 54, "symmetry": "Bg", "relative_intensity": null, "raman_active": true, "kinetic_energy": "Te 78%, In 19%", "motion": "turns Si₂Te₆ groups"}, {"frequency_cm-1": 75, "symmetry": "Bu (⊥ b)", "relative_intensity": 15, "raman_active": false, "kinetic_energy": "Te 69%, In 26%", "motion": "bends Si₂Te₆ groups"}, {"frequency_cm-1": 75, "symmetry": "Au (∥ b)", "relative_intensity": 17, "raman_active": false, "kinetic_energy": "Te 67%, In 29%", "motion": "bends Si₂Te₆ groups"}, {"frequency_cm-1": 79, "symmetry": "Bu (⊥ b)", "relative_intensity": 2, "raman_active": false, "kinetic_energy": "Te 52%, Si 27%, In 21%", "motion": "bends Si₂Te₆ groups"}, {"frequency_cm-1": 81, "symmetry": "Bg", "relative_intensity": null, "raman_active": true, "kinetic_energy": "Te 72%, In 27%", "motion": "bends Si₂Te₆ groups"}, {"frequency_cm-1": 81, "symmetry": "Ag", "relative_intensity": null, "raman_active": true, "kinetic_energy": "Te 71%, In 28%", "motion": "bends Si₂Te₆ groups"}, {"frequency_cm-1": 92, "symmetry": "Bu (⊥ b)", "relative_intensity": 30, "raman_active": false, "kinetic_energy": "Te 78%, In 20%", "motion": "bends Si₂Te₆ groups"}, {"frequency_cm-1": 94, "symmetry": "Au (∥ b)", "relative_intensity": 31, "raman_active": false, "kinetic_energy": "Te 79%, In 21%", "motion": "bends Si₂Te₆ groups"}, {"frequency_cm-1": 97, "symmetry": "Au (∥ b)", "relative_intensity": 4, "raman_active": false, "kinetic_energy": "Te 98%", "motion": "bends Si₂Te₆ groups"}, {"frequency_cm-1": 105, "symmetry": "Bg", "relative_intensity": null, "raman_active": true, "kinetic_energy": "Te 86%", "motion": "bends Si₂Te₆ groups"}, {"frequency_cm-1": 107, "symmetry": "Ag", "relative_intensity": null, "raman_active": true, "kinetic_energy": "Te 83%", "motion": "bends Si₂Te₆ groups"}, {"frequency_cm-1": 113, "symmetry": "Bu (⊥ b)", "relative_intensity": 62, "raman_active": false, "kinetic_energy": "Te 67%, In 31%", "motion": "bends Si₂Te₆ groups"}, {"frequency_cm-1": 114, "symmetry": "Au (∥ b)", "relative_intensity": 54, "raman_active": false, "kinetic_energy": "Te 72%, In 27%", "motion": "bends Si₂Te₆ groups"}, {"frequency_cm-1": 114, "symmetry": "Ag", "relative_intensity": null, "raman_active": true, "kinetic_energy": "Te 100%", "motion": "bends Si₂Te₆ groups"}, {"frequency_cm-1": 117, "symmetry": "Bg", "relative_intensity": null, "raman_active": true, "kinetic_energy": "In 54%, Te 46%", "motion": "stretches In–Te"}, {"frequency_cm-1": 126, "symmetry": "Ag", "relative_intensity": null, "raman_active": true, "kinetic_energy": "Te 56%, In 44%", "motion": "stretches In–Te"}, {"frequency_cm-1": 126, "symmetry": "Bg", "relative_intensity": null, "raman_active": true, "kinetic_energy": "Te 53%, In 47%", "motion": "stretches In–Te"}, {"frequency_cm-1": 146, "symmetry": "Ag", "relative_intensity": null, "raman_active": true, "kinetic_energy": "Te 99%", "motion": "stretches Si–Te symmetrically"}, {"frequency_cm-1": 156, "symmetry": "Bu (⊥ b)", "relative_intensity": 14, "raman_active": false, "kinetic_energy": "In 51%, Te 48%", "motion": "stretches In–Te"}, {"frequency_cm-1": 245, "symmetry": "Bu (⊥ b)", "relative_intensity": 7, "raman_active": false, "kinetic_energy": "Si 67%, Te 28%", "motion": "stretches Si–Te symmetrically"}, {"frequency_cm-1": 355, "symmetry": "Bu (⊥ b)", "relative_intensity": 100, "raman_active": false, "kinetic_energy": "Si 88%", "motion": "stretches Si–Te antisymmetrically"}, {"frequency_cm-1": 356, "symmetry": "Au (∥ b)", "relative_intensity": 98, "raman_active": false, "kinetic_energy": "Si 87%", "motion": "stretches Si–Te antisymmetrically"}, {"frequency_cm-1": 360, "symmetry": "Ag", "relative_intensity": null, "raman_active": true, "kinetic_energy": "Si 90%", "motion": "stretches Si–Te antisymmetrically"}, {"frequency_cm-1": 360, "symmetry": "Bg", "relative_intensity": null, "raman_active": true, "kinetic_energy": "Si 90%", "motion": "stretches Si–Te antisymmetrically"}, {"frequency_cm-1": 484, "symmetry": "Ag", "relative_intensity": null, "raman_active": true, "kinetic_energy": "Si 99%", "motion": "stretches Si–Si"}]}, "ground_state": {"method": "r²SCAN+rVV10", "program": "dft", "energy_above_hull_meV_per_atom": 0, "magnetic_order": "none"}, "notes_on_the_results": {"notes": ["The second strongest line, at 356 cm⁻¹, is 98% as strong as the strongest, so a small error could make them change places.", "The Born charges, as means over directions and each element's atoms, are 3.57 for In, 1.59 for Si and −1.72 for Te. A line's dipole needn't follow from the mean Born charges, since their principal values run from 1.96 to 4.38 for In, from 0.29 to 2.25 for Si and from −2.53 to −0.69 for Te."]}, "run_times": {"this_property": ["r²SCAN+rVV10 finite-difference Γ-point phonons with their ground state (10 atoms, 80 k-points): 81 s on 16 vCPUs (AMD EPYC).", "r²SCAN DFPT permittivity and Born charges with their ground state (10 atoms, 80 k-points, 7×7×7 k-mesh for the density and further k-points of its own for the field's response): 2.8 min on 16 vCPUs (AMD EPYC).", "Together these used 67 vCPU-minutes."]}}